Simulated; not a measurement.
{"formula": "K3AgCu2Br8", "space_group": "P-3m1", "property": "altermagnetism and spin splitting", "method": {"name": "r²SCAN+U+rVV10 (U = 3 eV on Cu)", "program": "dft", "known_error": "Its classing of a given order agreed with a second analysis for all 137 antiferromagnets in our tests, so it is as sure as the calculated order and structure."}, "notes": ["These values belong to the calculated collinear order, which may well not be the real one, and another order would have others.", "The remaining notes are on the crystal's structure and ground state.", "r²SCAN+U+rVV10 can choose the wrong magnetic order, or give one to a crystal that really has none."], "caution": "The crystal's structure or ground state is in some doubt; see the notes after the results.", "values": {"is_altermagnet": false, "largest_spin_moment_within_a_sphere_μB": 0.14}, "structure": {"cell": {"a": 7.244, "c": 9.288}, "sites": [["K", "1a", 0, 0, 0], ["K", "2d", "1/3", "2/3", 0.3943], ["Ag", "1b", 0, 0, 0.5], ["Cu", "2d", "1/3", "2/3", 0.8141], ["Br", "2d", "1/3", "2/3", 0.0598], ["Br", "6i", 0.1668, 0.8332, 0.6814]], "relaxed_in": "r²SCAN+U+rVV10 (U = 3 eV on Cu)", "starting_structure": "a calculated one from the Alexandria database"}, "ground_state": {"method": "r²SCAN+U+rVV10", "program": "dft", "energy_above_hull_meV_per_atom": 67, "magnetic_order": "antiferromagnetic", "kind_of_order_is_decided_in_this_method": false}, "notes_on_the_results": {"notes": ["In the calculated order, spins are opposed in all of the Cu–Cu pairs at 5.42 Å and in all at 7.18 Å. The real crystal's pattern can be another.", "It isn't an altermagnet, since an inversion takes one spin's atoms to the other's, which makes the two spins' bands the same at every k-point. None of the orders that were searched is one.", "The remaining notes are on the crystal's structure and ground state.", "The magnetic order is undecided, since the lowest states are too close to rank with confidence.", "The ground state's Fermi level lies about 0.2 eV below a gap of about 3.0 eV, with 2 holes between them for every 14 atoms.", "The crystal comes out as a metal with its U, which suits insulators: a U favours moments, and an order of charges or orbitals that would open a gap can be missed."]}}